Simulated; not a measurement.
{"formula": "La2RuRhP2O2", "space_group": "P-4m2", "property": "Bader charges", "method": {"name": "r²SCAN, with Bader's analysis of the density", "program": "our DFT code", "known_error": "In our tests on over 100 crystals, our DFT code's and VASP's mean charges of an element differed by 0.01 e in the median, and by about 0.3 e at most, in perchlorates, where our DFT code's match a calculation with all the electrons."}, "notes": ["A Bader charge is not an oxidation state: in a salt it's usually smaller, and in an alloy it also counts how the atoms share the space.", "Our own script averages the atoms' charges, and gives any maximum of the density on a bond between two like atoms of a non-metal or metalloid to those atoms.", "Electrons between the atoms, as in an electride, count as an atom's unless the density has a maximum there."], "structure": {"cell": {"a": 4.015, "c": 8.612}, "sites": [["La", "2g", 0, 0.5, 0.3553], ["Ru", "1a", 0, 0, 0], ["Rh", "1b", 0.5, 0.5, 0], ["P", "2g", 0, 0.5, 0.8608], ["O", "1c", 0.5, 0.5, 0.5], ["O", "1d", 0, 0, 0.5]], "relaxed_in": "r²SCAN", "starting_structure": "a calculated one from the Open Quantum Materials Database"}, "values": {"mean_charges_e": {"La": 2.01, "Ru": -0.07, "Rh": -0.26, "P": -0.5, "O": -1.34}, "mean_basin_volumes_Å3": {"La": 19.3, "Ru": 17.1, "Rh": 17.2, "P": 19.8, "O": 13.2}}, "ground_state": {"method": "r²SCAN", "program": "our DFT code", "energy_above_hull_meV_per_atom": 0, "magnetic_order": "none"}, "run_times": {"this_property": ["Our DFT code, r²SCAN single point with Bader charges (8 atoms, 576 k-points): 32 s on 4 vCPUs (AMD EPYC)."]}}